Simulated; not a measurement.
{"formula": "ZrNi5", "space_group": "F-43m", "property": "relaxed structure and ground state", "method": {"name": "rVV10", "program": "VASP 6.6.1", "in_general": "The crystal is relaxed with density functional theory in VASP, a plane-wave PAW code, using rVV10, a nonlocal van der Waals functional, with spin. DFT starts from a learned potential's guess (PET-MAD or PET-OMat) where that lies near the starting structure, and from the starting structure too where the guess goes far. A few collinear magnetic orders are tried wherever a moment survives, and the relaxation keeps the starting symmetry unless such an order lowers it. All this is at 0 K, for perfectly ordered crystals, without zero-point energy, spin–orbit coupling or a Hubbard U. VASP gives the energies, forces and stresses, and our own optimiser moves the atoms and the cell, with the stress corrected for the finite cutoff.", "caveats": ["This functional's exchange is a GGA's, which makes a magnetic insulator's gap far too narrow, or closes it. In our test rev-vdW-DF2 gave NiCl₂ 1.0 eV, where HSE06 gave 4.2."]}, "notes": ["This functional's exchange is a GGA's, which makes a magnetic insulator's gap far too narrow, or closes it. In our test rev-vdW-DF2 gave NiCl₂ 1.0 eV, where HSE06 gave 4.2."], "structure": {"cell": {"a": 6.742}, "sites": [["Zr", "4a", 0, 0, 0], ["Ni", "4c", 0.25, 0.25, 0.25], ["Ni", "16e", 0.624, 0.624, 0.624]], "relaxed_in": "rVV10", "starting_structure": "a calculated one from the Materials Project", "before_relaxation": {"space_group": "F-43m", "cell": {"a": 6.648}, "sites": [["Zr", "4a", 0, 0, 0], ["Ni", "4c", 0.25, 0.25, 0.25], ["Ni", "16e", 0.6235, 0.6235, 0.6235]]}}, "values": {"volume_Å3_per_atom": 12.77, "density_g_per_cm3": 8.34, "formation_energy_eV_per_atom": -0.33, "band_gap_eV": 0.0, "magnetic_order": "ferromagnetic", "net_spin_moment_μB_per_formula_unit": 0.48, "largest_atomic_spin_moment_μB": 0.28}, "notes_on_the_results": {"notes": ["Relaxed ZrNi₅: space group F-43m, 6 atoms in the primitive cell, 12.77 Å³ per atom, 8.34 g/cm³", "Neighbours: Zr has 16 Ni (12 at 2.80 and 4 at 2.92 Å). Ni1 has 12 Ni at 2.79 Å and 4 Zr at 2.92 Å. Ni2 has 9 Ni (3 at 2.36, 3 at 2.40 and 3 at 2.79 Å) and 3 Zr at 2.80 Å [icosahedron].", "Formation energy: −0.330 eV per atom, from hcp Zr (space group P6_3/mmc) and ferromagnetic fcc Ni (space group Fm-3m).", "Magnetism: ferromagnetic, with a net moment of 0.48 μB per formula unit (μ₀M = 0.073 T). The moments within atomic spheres, whose radii are about 0.4 of each atom's shortest bond and so grow with it, are Ni1 0.28, Ni2 0.07 μB. DFT often gives a metal weak moments that the real one lacks, so these may not be real.", "This is the lowest state found from four collinear starts. On the structure relaxed from parallel spins, rougher runs with fewer k-points give the states these energies in meV per magnetic atom: parallel, 0; no moments, +0.8. With the full k-points, and relaxed only where that promised a gain, the best other state lies 4.7 meV per magnetic atom higher. The atoms that count as magnetic here are 1/5 of the Ni.", "Band gap (rVV10): none, so it is a metal. The density of states at the Fermi level, averaged over about 0.1 eV, is 1.18 per eV per atom. Its spin polarisation is 24%, in favour of the minority spin."]}, "run_times": {"this_calculation": ["VASP, rVV10 single point, 19 runs: from 31 s (6 atoms, 432 k-points, light settings) to 5.5 min (12 atoms, 256 k-points, spin-polarised, light settings) on 16 vCPUs, summing to 31 min.", "The learned potential PET-OMat, finite-difference Hessian to precondition DFT's relaxation, 2 runs (6 atoms): 9 to 11 s each on 4 vCPUs (Intel Xeon).", "VASP, rVV10 relaxation, 2 runs (6 atoms, 7×7×7 k-mesh, spin-polarised, 3 steps): 4.6 to 5.4 min each on 16 vCPUs.", "VASP, rVV10 single point with band energies (6 atoms, 9×9×9 k-mesh, bands at 68 k-points, spin-polarised): 3.6 min on 16 vCPUs (AMD EPYC).", "Together these used 12 vCPU-hours."]}}